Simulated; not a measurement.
{"formula": "NdIr4B4", "space_group": "P4_2/n", "property": "orbital make-up of the electronic states", "method": {"name": "r²SCAN, with Löwdin's projections of the states", "program": "our DFT code", "known_error": "In our tests on 61 crystals, our DFT code and VASP agreed within 0.05 eV on a centre and 1 point on a share nine times in ten, but another choice of orbitals often changes a share by 10 to 60% of itself, and typically moves a centre by 0.1 eV, or by 0.3 for an early metal's d and 0.7 for a metal's p."}, "notes": ["Our DFT code projects the states on free atoms' orbitals, made orthogonal by Löwdin's method, and our own script averages over energy, so counts and shares are approximate.", "A shell's centre is the mean energy of the middle 80% of its filled states, over all its element's atoms, and its marks are the means around their 10% and 90% points. Its count includes its share of the bonds, so a formally empty shell has one too.", "Energies are from the Fermi level, and states are counted down to −12 eV, or −17 for Nd 5d and B 2p. A shell may have gaps between its marks, so its centre is a mean and needn't be a level. Weight in a distant band can pull a mark far out, and the centre too.", "Densities of states are of both spins, and are converged to about 5%, except beside narrow peaks and in dips. Those at the Fermi level are averaged over about 0.1 eV, so beside a steep edge they take in its tail.", "The rest of the states lies in shells that aren't named, such as most elements' outer s, or in no orbital, as between the atoms. Most metals' empty p shells aren't projected on, so their neighbours' counts and shares take in part of that weight.", "The d shell of Nd is wide enough to take in part of the neighbours' states, so its weight in the filled states and at the Fermi level can be too high.", "These states are calculated without spin–orbit coupling, which would split Ir 5d.", "The remaining notes are on the crystal's structure and ground state.", "Nd is calculated as trivalent, with its 4f electrons held in the core, so their moment and levels are left out. Its PAW file is pslibrary's, regenerated with an added f projector that was set by agreement with VASP.", "The ground state's values with spin–orbit coupling are our DFT code's without it, plus the changes that VASP finds in r²SCAN, since our DFT code can't add it with our PAW files that hold 4f electrons in the core."], "structure": {"origin_choice": 2, "cell": {"a": 7.668, "c": 3.962}, "sites": [["Nd", "2a", 0.25, 0.25, 0.25], ["Ir", "8g", 0.0903, 0.6409, 0.1417], ["B", "8g", 0.0288, 0.9079, 0.1429]], "relaxed_in": "r²SCAN", "starting_structure": "a measured one from the Crystallography Open Database"}, "values": {"filled_shells": {"Nd 5d": {"electrons_per_atom": 2.1, "centre_eV": -3.43, "lower_mark_eV": -8.7, "upper_mark_eV": -0.6}, "Ir 5d": {"electrons_per_atom": 7.8, "centre_eV": -4.04, "lower_mark_eV": -7.3, "upper_mark_eV": -1.3}, "B 2p": {"electrons_per_atom": 2.5, "centre_eV": -5.32, "lower_mark_eV": -8.8, "upper_mark_eV": -2.0}}, "states_at_the_fermi_level_per_eV_per_atom": 0.26, "mean_states_per_eV_per_atom_in_ranges_from_the_fermi_level": {"−1.5 to 0 eV": 0.39, "−0.3 to 0 eV": 0.33, "0 to 0.3 eV": 0.24, "0 to 1.5 eV": 0.34}, "shares_at_the_fermi_level_percent": {"Ir 5d": 62, "B 2p": 17, "Nd 5d": 13, "the rest": 8}, "states_at_the_fermi_level_per_eV_per_atom_of_its_element": {"Nd 5d": 0.29, "Ir 5d": 0.36, "B 2p": 0.095}}, "ground_state": {"method": "r²SCAN", "program": "our DFT code", "energy_above_hull_meV_per_atom": 0, "magnetic_order_without_4f_moments": "none"}, "notes_on_the_results": {"notes": ["Within 1.5 eV of the Fermi level the density of states, per eV and atom and averaged over about 0.1 eV, is highest (0.65) at −1.20 eV. Within 1.5 eV of the Fermi level it is lowest (0.14) at −0.85 eV."]}, "run_times": {"this_property": ["Our DFT code, r²SCAN single point with density of states (18 atoms, 225 k-points, 1,377-point k-mesh for the density of states): 39 s on 16 vCPUs (AMD EPYC)."]}}